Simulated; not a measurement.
{"formula": "Li4GeS4", "space_group": "Pnma", "property": "formation and cohesive energy", "units": {"formation energy": "eV per atom", "cohesive energy": "eV per atom"}, "notes": ["The measured volume is a single paper's, mostly at room temperature, and other papers' can differ from it by 1 or 2%.", "These energies are for 0 K, without zero-point motion, and without spin–orbit coupling unless their method names it.", "The starting structure is a measured one from the Crystallography Open Database, with 36 atoms in the primitive cell.", "A method without structure_from relaxed the crystal itself. Its time sums all of its runs on this crystal, with any search of magnetic orders. A method with structure_from starts from that ground state, whose runs its time leaves out, and so does one with relaxed_again_from, which then relaxes the crystal by its own method. Runs on elements and free atoms, which many crystals share, are mostly left out too. Machines differ, so like runs' times can differ severalfold. K-points are counted before symmetry."], "calculated": {"the local density approximation": [{"method": "LDA", "program": "our DFT code", "notes": ["Its PAW files were made for PBE, and in tests two programs' LDA formation energies typically differed by 0.01 eV per atom, and by 0.02 in oxides."], "values": {"formation energy": -1.12}, "volume_above_measured_percent": -6.2, "vCPU_hours": 0.18, "longest_run": "Our DFT code, LDA single point (36 atoms, 18 k-points, spin-polarised): 25 s on 4 vCPUs (AMD EPYC)"}], "GGAs": [{"method": "BLYP", "program": "our DFT code", "values": {"formation energy": -1.164}, "volume_above_measured_percent": 7.0, "vCPU_hours": 0.17, "longest_run": "Our DFT code, BLYP single point (36 atoms, 18 k-points, spin-polarised): 27 s on 4 vCPUs (AMD EPYC)"}, {"method": "PBE", "program": "VASP 6.6.1", "values": {"formation energy": -1.072}, "volume_above_measured_percent": 2.0}, {"method": "PBE", "program": "our DFT code", "values": {"formation energy": -1.077}, "volume_above_measured_percent": 2.1, "vCPU_hours": 0.18, "longest_run": "Our DFT code, PBE single point (36 atoms, 18 k-points, spin-polarised): 29 s on 4 vCPUs (AMD EPYC)"}, {"method": "PBEsol", "program": "our DFT code", "values": {"formation energy": -1.08}, "volume_above_measured_percent": -1.8, "vCPU_hours": 0.18, "longest_run": "Our DFT code, PBEsol single point (36 atoms, 18 k-points, spin-polarised): 26 s on 4 vCPUs (AMD EPYC)"}, {"method": "PBEsol", "program": "VASP 6.6.1", "values": {"formation energy": -1.077}, "volume_above_measured_percent": -1.7}, {"method": "revPBE", "program": "our DFT code", "values": {"formation energy": -1.036}, "volume_above_measured_percent": 6.3, "vCPU_hours": 0.22, "longest_run": "Our DFT code, revPBE single point (36 atoms, 18 k-points, spin-polarised): 29 s on 4 vCPUs (AMD EPYC)"}, {"method": "RPBE", "program": "our DFT code", "values": {"formation energy": -1.033}, "volume_above_measured_percent": 7.0, "vCPU_hours": 0.22, "longest_run": "Our DFT code, RPBE single point (36 atoms, 18 k-points, spin-polarised): 29 s on 4 vCPUs (AMD EPYC)"}], "GGAs with dispersion forces": [{"method": "BEEF-vdW", "program": "VASP 6.6.1", "values": {"formation energy": -1.116}, "volume_above_measured_percent": 2.1}, {"method": "optB86b-vdW", "program": "VASP 6.6.1", "values": {"formation energy": -1.128}, "volume_above_measured_percent": -0.5}, {"method": "optB88-vdW", "program": "VASP 6.6.1", "values": {"formation energy": -1.176}, "volume_above_measured_percent": 0.2}, {"method": "PBE+D3", "program": "our DFT code", "values": {"formation energy": -1.134}, "volume_above_measured_percent": -4.7, "vCPU_hours": 0.32, "longest_run": "Our DFT code, PBE+D3 single point (36 atoms, 18 k-points, spin-polarised): 29 s on 4 vCPUs (AMD EPYC)"}, {"method": "rev-vdW-DF2", "program": "VASP 6.6.1", "values": {"formation energy": -1.128}, "volume_above_measured_percent": -0.3}, {"method": "revPBE+D3", "program": "our DFT code", "values": {"formation energy": -1.163}, "volume_above_measured_percent": -7.5, "vCPU_hours": 0.25, "longest_run": "Our DFT code, revPBE+D3 single point (36 atoms, 18 k-points, spin-polarised): 28 s on 4 vCPUs (AMD EPYC)"}, {"method": "rVV10", "program": "VASP 6.6.1", "values": {"formation energy": -1.132}, "volume_above_measured_percent": 0.6}, {"method": "vdW-DF-cx", "program": "VASP 6.6.1", "values": {"formation energy": -1.105}, "volume_above_measured_percent": -0.2}, {"method": "vdW-DF2", "program": "VASP 6.6.1", "values": {"formation energy": -1.226}, "volume_above_measured_percent": 5.8}, {"method": "vdW-DF3-opt2", "program": "VASP 6.6.1", "values": {"formation energy": -1.129}, "volume_above_measured_percent": -1.3}], "meta-GGAs": [{"method": "LAK", "program": "VASP 6.6.1", "values": {"formation energy": -1.226}, "volume_above_measured_percent": 2.3}, {"method": "MS2", "program": "VASP 6.6.1", "values": {"formation energy": -1.181}, "volume_above_measured_percent": -1.4}, {"method": "r²SCAN", "program": "our DFT code", "values": {"formation energy": -1.211, "cohesive energy": 3.66}, "volume_above_measured_percent": 0.4, "vCPU_hours": 0.37, "longest_run": "Our DFT code, r²SCAN single point with band energies (36 atoms, 18 k-points, bands at 36 k-points): 21 s on 16 vCPUs (AMD EPYC)"}, {"method": "r²SCAN", "program": "VASP 6.6.1", "values": {"formation energy": -1.213, "cohesive energy": 3.65}, "volume_above_measured_percent": 0.5}, {"method": "r²SCAN", "program": "ABINIT 10.8.3", "values": {"formation energy": -1.212}, "volume_above_measured_percent": 0.7}, {"method": "r²SCAN+D3", "program": "our DFT code", "values": {"formation energy": -1.234}, "volume_above_measured_percent": -2.6, "vCPU_hours": 0.23, "longest_run": "Our DFT code, r²SCAN+D3 relaxation (36 atoms, 18 k-points, 5 steps): 13 s on 16 vCPUs (AMD EPYC)"}, {"method": "r²SCAN+D4", "program": "our DFT code", "values": {"formation energy": -1.217}, "volume_above_measured_percent": -1.1, "vCPU_hours": 0.25, "longest_run": "Our DFT code, r²SCAN+D4 single point with band energies (36 atoms, 18 k-points, bands at 18 k-points): 12 s on 16 vCPUs (AMD EPYC)"}, {"method": "r²SCAN+rVV10", "program": "our DFT code", "values": {"formation energy": -1.21, "cohesive energy": 3.75}, "volume_above_measured_percent": -1.2, "vCPU_hours": 0.33, "longest_run": "Our DFT code, r²SCAN+rVV10 single point with band energies (36 atoms, 18 k-points, bands at 18 k-points): 21 s on 16 vCPUs (Intel Xeon)"}, {"method": "SCAN", "program": "VASP 6.6.1", "values": {"formation energy": -1.221}, "volume_above_measured_percent": -0.3}], "hybrid functionals": [{"method": "B3LYP", "program": "our DFT code", "values": {"formation energy": -1.257}, "volume_above_measured_percent": 3.9, "vCPU_hours": 0.92, "longest_run": "Our DFT code, B3LYP relaxation (36 atoms, 8 k-points, 6 steps): 86 s on 16 vCPUs (AMD EPYC)"}, {"method": "HSE06", "program": "our DFT code", "values": {"formation energy": -1.173}, "volume_above_measured_percent": 0.1, "vCPU_hours": 0.73, "longest_run": "Our DFT code, HSE06 relaxation (36 atoms, 8 k-points, 4 steps): 40 s on 16 vCPUs (AMD EPYC)"}, {"method": "HSE06", "program": "VASP 6.6.1", "values": {"formation energy": -1.165}, "volume_above_measured_percent": -0.5}, {"method": "HSE06+D3", "program": "our DFT code", "values": {"formation energy": -1.236}, "volume_above_measured_percent": -6.9, "vCPU_hours": 1.1, "longest_run": "Our DFT code, HSE06+D3 relaxation (36 atoms, 8 k-points, 6 steps): 95 s on 16 vCPUs (Intel Xeon)"}, {"method": "HSEsol", "program": "our DFT code", "values": {"formation energy": -1.182}, "volume_above_measured_percent": -2.5, "vCPU_hours": 3.8, "longest_run": "Our DFT code, HSEsol relaxation (36 atoms, 8 k-points, 5 steps): 7.8 min on 16 vCPUs (AMD EPYC)"}, {"method": "PBE0", "program": "our DFT code", "values": {"formation energy": -1.182}, "volume_above_measured_percent": 0.0, "vCPU_hours": 0.98, "longest_run": "Our DFT code, PBE0 relaxation (36 atoms, 8 k-points, 4 steps): 72 s on 16 vCPUs (AMD EPYC)"}, {"method": "r²SCAN0", "program": "our DFT code", "values": {"formation energy": -1.266}, "volume_above_measured_percent": -0.8, "vCPU_hours": 0.74, "longest_run": "Our DFT code, r²SCAN0 relaxation (36 atoms, 8 k-points, 5 steps): 50 s on 16 vCPUs (AMD EPYC)"}, {"method": "r²SCANh", "program": "our DFT code", "values": {"formation energy": -1.234}, "volume_above_measured_percent": 0.0, "vCPU_hours": 0.65, "longest_run": "Our DFT code, r²SCANh relaxation (36 atoms, 8 k-points, 4 steps): 52 s on 16 vCPUs (AMD EPYC)"}]}, "without_a_value": [{"methods": ["AM05 in VASP"], "why": "It ran, and gave no value of this that we count. Its report says: Elemental S couldn't be calculated in AM05, so there is no formation energy."}, {"methods": ["revTPSS in VASP"], "why": "Our set-up doesn't run it."}, {"methods": ["r²SCAN-L in VASP"], "why": "Our set-up doesn't run it."}, {"methods": ["OFR2 in VASP"], "why": "Our set-up doesn't run it."}]}